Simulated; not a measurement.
{"formula": "SrYAgSe3", "space_group": "P2_1/m", "property": "spin–orbit splittings at the band edges", "method": {"name": "r²SCAN with spin–orbit coupling", "program": "dft", "known_error": "In our tests on 11 semiconductors with no atom heavier than tellurium, r²SCAN's split-off energies were typically 5% under the measured ones (in Carrier and Wei, arXiv:cond-mat/0403409), while its gaps are usually too narrow, and its spin splittings have had only one test against measurement (Sakano et al., arXiv:1205.3005)."}, "notes": ["The bands, and so the gap, were made self-consistent with spin–orbit coupling, with no atom moved.", "The crystal has an inversion, which with time reversal keeps every level twofold, so no band's spins are split.", "Coordinates of k are in the reciprocal axes of the conventional cell.", "The remaining notes are on the crystal's structure and ground state.", "r²SCAN+rVV10 puts Cu's and Ag's filled d levels too high, so such a compound's gap is typically 0.6 to 1.1 eV too narrow, and can close."], "caution": "The crystal's structure or ground state is in some doubt; see the notes after the results.", "structure": {"cell": {"a": 8.379, "b": 4.149, "c": 9.244, "beta": 104.37}, "sites": [["Ag", "2e", 0.0893, 0.25, 0.0845], ["Sr", "2e", 0.2002, 0.25, 0.7439], ["Y", "2e", 0.6772, 0.25, 0.6649], ["Se", "2e", 0.0963, 0.25, 0.3713], ["Se", "2e", 0.5617, 0.25, 0.3439], ["Se", "2e", 0.7388, 0.25, 0.9836]], "relaxed_in": "r²SCAN+rVV10", "starting_structure": "a calculated one from the Open Quantum Materials Database"}, "values": {"r²SCAN_gap_without_the_coupling_eV": 1.24, "r²SCAN_gap_with_the_coupling_eV": 1.21, "valence_top_at": "Γ", "conduction_bottom_at": "zone-boundary point k = (0, 0, 0.5)", "valence_spin_splitting_meV": 0, "valence_spin_splitting_coefficient_α_eV_Å": 0, "conduction_spin_splitting_meV": 0, "conduction_spin_splitting_coefficient_α_eV_Å": 0}, "ground_state": {"method": "r²SCAN+rVV10", "program": "dft", "energy_above_hull_meV_per_atom": 0, "magnetic_order": "none"}, "notes_on_the_results": {"notes": ["Without the coupling, neither edge is a threefold level that lies clear of the other bands, so no split-off energy is given.", "The remaining notes are on the crystal's structure and ground state.", "The crystal's relaxation moved far from the starting structure."]}, "run_times": {"this_property": ["r²SCAN single point, 2 runs (12 atoms): 10 s (36 k-points) and 21 s (140 k-points) on 4 vCPUs (AMD EPYC).", "r²SCAN single point with band energies (12 atoms, 36 k-points, bands at 85 k-points): 14 s on 16 vCPUs (AMD EPYC).", "r²SCAN single point with band energies, 2 runs (12 atoms, 36 k-points): 8 s (bands at 10 k-points) and 13 s (bands at 24 k-points) on 4 vCPUs (AMD EPYC).", "r²SCAN+SOC single point with band energies (12 atoms, 36 k-points, with a search for the band edges over many further k-points): 18 s on 16 vCPUs (AMD EPYC).", "Together these used 12 vCPU-minutes."]}}